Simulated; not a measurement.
{"formula": "Sc2CoB6", "space_group": "Pbam", "property": "magnetic ground state among collinear orders", "method": {"name": "r²SCAN", "program": "dft", "known_error": "On metals of V to Ni other than oxides and halides in our tests, it told rightly whether a magnet has a net moment or is an antiferromagnet in 82 of 96, made strong magnets' net moments 14% too large on average, and gave moments to 13 of 22 that have no magnetic order. Its competing phases and elements may have used any of our builds. Put on one zero, their energies agreed within 0.13 meV per atom in nine of ten, but about one magnetic run in fifty ended in another state."}, "notes": ["The moments are spins alone, and a site's is that within a sphere whose radius is about 0.4 of its atom's shortest bond.", "A label such as Sc2 counts that element's sites, in the structure's order.", "The polarisation is averaged over about 0.1 eV.", "Moments that are too large can reverse the polarisation's sign, as they do in iron.", "In our tests r²SCAN made most magnetic metals' net moments too large, a few by over half. A weak moment can be several times too large, and even a large one may not be real."], "caution": "Some of these results are doubtful; see the notes after them.", "structure": {"cell": {"a": 8.802, "b": 11.101, "c": 3.346}, "sites": [["Sc", "4g", 0.0559, 0.1291, 0], ["Sc", "4g", 0.1777, 0.4151, 0], ["Co", "4g", 0.1414, 0.6808, 0], ["B", "4h", 0.0166, 0.2885, 0.5], ["B", "4h", 0.0534, 0.5655, 0.5], ["B", "4h", 0.1031, 0.9724, 0.5], ["B", "4h", 0.1333, 0.8175, 0.5], ["B", "4h", 0.205, 0.2375, 0.5], ["B", "4h", 0.2504, 0.0808, 0.5]], "relaxed_in": "r²SCAN", "starting_structure": "a calculated one from the Open Quantum Materials Database"}, "values": {"magnetic_order": "ferromagnetic", "kind_of_order_is_decided_in_this_method": true, "net_moment_μB_per_formula_unit": 1.1, "magnetisation_T": 0.16, "site_moments_μB": {"Sc2": 0.08, "Co": 0.94}, "spin_polarisation_at_fermi_level_percent": 44, "list_of_orders": [{"order": "parallel spins", "energy_meV_per_magnetic_atom": 0}, {"order": "spins opposed in none of the Co–Co pairs at 3.35 Å, half at 4.66 Å and none at 4.72 Å", "energy_meV_per_magnetic_atom": 8.0}, {"order": "spins opposed in all of the Co–Co pairs at 3.35 Å, all at 4.66 Å and all at 4.72 Å", "energy_meV_per_magnetic_atom": 13.9}, {"order": "spins opposed in none of the Co–Co pairs at 3.35 Å, none at 4.66 Å and all at 4.72 Å", "energy_meV_per_magnetic_atom": 17.9}]}, "ground_state": {"method": "r²SCAN", "program": "dft", "energy_above_hull_meV_per_atom": 0}, "notes_on_the_results": {"notes": ["By their coarse meshes of k-points, the list's energies can be several meV off.", "This is the lowest state found from 14 collinear starts. The list's distances and energies, per Co, are from rougher runs with fewer k-points, on the structure relaxed from parallel spins. With the two compared states relaxed and with the full k-points, the best other state lies 7.1 meV per Co higher. The list leaves out further states, from +32 up."]}}